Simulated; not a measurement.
{"formula": "Fe2CoAl", "space_group": "P4mm", "property": "orbital make-up of the electronic states", "method": {"name": "r²SCAN, with Löwdin's projections of the states", "program": "our DFT code", "known_error": "In our tests on 61 crystals, our DFT code and VASP agreed within 0.05 eV on a centre and 1 point on a share nine times in ten, but another choice of orbitals often changes a share by 10 to 60% of itself, and typically moves a centre by 0.1 eV, or by 0.3 for an early metal's d and 0.7 for a metal's p."}, "notes": ["Our DFT code projects the states on free atoms' orbitals, made orthogonal by Löwdin's method, and our own script averages over energy, so counts and shares are approximate.", "A shell's centre is the mean energy of the middle 80% of its filled states, over all its element's atoms, and its marks are the means around their 10% and 90% points. Its count includes its share of the bonds, so a formally empty shell has one too.", "Energies are from the Fermi level, and states are counted down to −12 eV, or −17 for Al 3p. A shell may have gaps between its marks, so its centre is a mean and needn't be a level. Weight in a distant band can pull a mark far out, and the centre too.", "Densities of states are of both spins, and are converged to about 5%, except beside narrow peaks and in dips. Those at the Fermi level are averaged over about 0.1 eV, so beside a steep edge they take in its tail.", "The rest of the states lies in shells that aren't named, such as most elements' outer s, or in no orbital, as between the atoms. Most metals' empty p shells aren't projected on, so their neighbours' counts and shares take in part of that weight.", "The remaining notes are on the crystal's structure and ground state.", "r²SCAN puts the magnetic metals Cr, Fe and Co too low in energy beside many of their compounds, so one that has been made can seem unstable, most of all where that element is among its competing phases.", "r²SCAN can give a metal moments that are too large, or that the real one lacks, and can choose the wrong order."], "caution": "The crystal's structure or ground state is in some doubt; see the notes after the results.", "values": {"filled_shells": {"Fe 3d": {"electrons_per_atom": 6.8, "centre_eV": -2.68, "lower_mark_eV": -4.7, "upper_mark_eV": -0.9}, "Co 3d": {"electrons_per_atom": 7.9, "centre_eV": -2.39, "lower_mark_eV": -4.4, "upper_mark_eV": -1.0}, "Al 3p": {"electrons_per_atom": 2.6, "centre_eV": -4.06, "lower_mark_eV": -7.7, "upper_mark_eV": -1.2}}, "states_at_the_fermi_level_per_eV_per_atom": 0.69, "mean_states_per_eV_per_atom_in_ranges_from_the_fermi_level": {"−1.5 to 0 eV": 0.96, "−0.3 to 0 eV": 0.52, "0 to 0.3 eV": 0.8, "0 to 1.5 eV": 0.57}, "shares_at_the_fermi_level_percent": {"Fe 3d": 64, "Co 3d": 20, "Al 3p": 5, "the rest": 12}, "states_at_the_fermi_level_per_eV_per_atom_of_its_element": {"Fe 3d": 0.88, "Co 3d": 0.54, "Al 3p": 0.13}}, "structure": {"cell": {"a": 2.9, "c": 5.615}, "sites": [["Fe", "1a", 0, 0, 0], ["Fe", "1b", 0.5, 0.5, 0.2456], ["Co", "1a", 0, 0, 0.4828], ["Al", "1b", 0.5, 0.5, 0.7376]], "relaxed_in": "r²SCAN", "starting_structure": "a calculated one from the Alexandria database"}, "ground_state": {"method": "r²SCAN", "program": "our DFT code", "energy_above_hull_meV_per_atom": 83, "magnetic_order": "antiferromagnetic"}, "notes_on_the_results": {"notes": ["Within 1.5 eV of the Fermi level the density of states, per eV and atom and averaged over about 0.1 eV, is highest (1.73) at −1.15 eV. Within 1.5 eV of the Fermi level it is lowest (0.29) at +0.50 eV.", "The remaining notes are on the crystal's structure and ground state.", "Another structure of this formula, one from OQMD in space group F-43m, lies 13 meV per atom below the crystal."]}, "run_times": {"this_property": ["Our DFT code, r²SCAN single point with density of states (8 atoms, 576 k-points, 3,174-point k-mesh for the density of states, spin-polarised): 38 s on 16 vCPUs (AMD EPYC)."]}}